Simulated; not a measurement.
{"material": "A free film of polar orthorhombic (Pca2₁) Hf0.5Zr0.5O2 with (111) faces, 5 layers of cations thick, at +3% biaxial strain, with 1 × (OH⁻ added on the polarisation's positive face and H⁺ added on its negative one) in the cell", "series": ["A free film of polar orthorhombic (Pca2₁) Hf0.5Zr0.5O2 with (111) faces, 5 layers of cations thick, with 1 × (OH⁻ added on the polarisation's positive face and H⁺ added on its negative one) in the cell. What changes is the strain.", "A free film of polar orthorhombic (Pca2₁) Hf0.5Zr0.5O2 with (111) faces, 5 layers of cations thick, at +3% biaxial strain. What changes is what cancels the polarisation's bound charge.", "A free film of a compound in the phase polar orthorhombic (Pca2₁) with (111) faces, 5 layers of cations thick, at +3% biaxial strain, with 1 × (OH⁻ added on the polarisation's positive face and H⁺ added on its negative one) in the cell. What changes is the compound."], "method": "Plane-wave PAW DFT in VASP 6.6.1, with static nuclei and a 600 eV cutoff, on a neutral periodic film of Zr10Hf10O41H2 with 14 Å of vacuum and a dipole correction. It was cut from the crystal's r²SCAN+rVV10 structure (indexed on a cell of 5.248, 5.039 and 5.061 Å at 90.0°, 90.2° and 90.0°), with a face of 7.356 × 7.494 Å at 60.9°. Hf and Zr fill alternate planes, which cross the film. Energies are on a 1×2 k-mesh that is shifted off Γ. Levels are on a 2×2 one with Γ, which can miss a band's edge, and so are HSE06's energies, as differences from r²SCAN+rVV10's. One-shot HSE06 is HSE06's energy and levels on r²SCAN+rVV10's orbitals, without self-consistency. There is no vibrational energy, substrate or electrode. The learned potential PET-MAD, with an electrostatic term of ours, relaxed 792 arrangements of a face on 1 cut of the crystal, with the inside held, and then 48 whole films. It also relaxed 3 starts made from the forms that like films take at another thickness or strain, in a smaller cell or in a like compound, or from its own with Hf and Zr exchanged. With steps from PET-MAD, r²SCAN+rVV10 relaxed 3 structures, and this is the lowest that keeps the phase. The others ended +0.03 and +0.03 eV from it. No larger cell was searched, and no other phase unless this film or a like one fell into it. Every atom was free, with no symmetry. The other functionals' values are single points on that structure and on its crystal's. By our own marks, a film keeps its phase if at most a twentieth of its middle layers' bonds break, as few are new, and as vectors they lie within 0.35 Å of the crystal's on average. A bond that moves by over 1.2 Å counts as broken.", "known_errors": ["We have no measured energy for this sort of ending.", "The crystals' ionisation energies in HSE06, one-shot or self-consistent, against 9 from photoemission on oxides and GaN: 7% off on average (our mark is 10%), and 3 are too large in size; the changes between them are 71% off (mark 50%), and 24 of 27 go the right way. This missed our marks.", "A search with twice the effort, from another seed, found a lower form, by over 0.02 J/m², in 3 of 34 films with an ending or moved ions that keep their phase. The largest gain was 0.09 J/m², or 8% of their mean surface energy.", "The records give the forms so found, but a film with no such start may have missed as much.", "With hydrogen on the faces, the levels depend on which of several nearly tied arrangements is lowest. In 33 of our first 94 watered films with several forms, those within 0.1 eV of each other differed by over 0.5 eV in the vacuum's step, and by up to 1.9 eV, or 30% of an ionisation energy.", "In PBEsol, Quantum ESPRESSO's energies for each area differ from VASP's by 1.1% on average, in 82 of our bare films.", "On average over the 306 of our bare Hf0.5Zr0.5O2 films that had both, one-shot HSE06 differs from self-consistent HSE06 by 0.2% in the energy for each area, +0.05 eV (+0.6%) in the ionisation energy and +0.13 eV (+2.4%) in the gap."], "doubts": ["Some of these results are doubtful; see the notes after them."], "thickness_at_the_crystal's_density_nm": 1.44, "r²SCAN+rVV10_phase": "Of the 53 bonds that its middle has as cut, it has broken 0, and it has made 0 new. As vectors they lie 0.07 Å from the crystal's. The coordination there is 6.6. So it keeps its phase.", "energies": {"about": "The film's energy over that of its crystal under the same strain and the gases, for the area of its two faces, so it's their mean. The cell takes up 1 H2O, as free molecules at 0 K.", "excess_energy_J_per_m2": {"r²SCAN+rVV10": 1.366, "r²SCAN": 1.162, "PBEsol": 1.099, "LDA": 1.262, "one-shot HSE06": 1.088, "spread_as_percent_of_the_main_value": 20}, "the_compound's_usual_phase": "monoclinic (P2₁/c)", "the_film's_energy_over_that_phase's_crystal_and_the_gases_meV_per_cation": {"r²SCAN+rVV10": 510.9, "r²SCAN": 453.8, "PBEsol": 448.4, "LDA": 517.7, "one-shot HSE06": 450.9}, "its_own_crystal's_part_of_that_meV_per_cation": {"r²SCAN+rVV10": 100.4, "r²SCAN": 104.6, "PBEsol": 118.1, "LDA": 138.3, "one-shot HSE06": 123.8}, "energy_of_the_change_from_the_bare_film_eV": {"for": "each pair of charges", "r²SCAN+rVV10": -1.821, "r²SCAN": -1.696, "PBEsol": -1.53, "LDA": -1.699, "one-shot HSE06": -1.423, "methods_agree_on_the_sign": "yes"}}, "r²SCAN+rVV10_stress": {"about": "The film's stress beyond its crystal's, as the mean of its two faces. It's positive where a face would shrink, and x is along the cell's first axis.", "excess_stress_N_per_m": {"xx": 3.67, "yy": 2.36, "xy": -0.48}, "the_crystal's_own_GPa": {"xx": 8.7, "yy": 8.51, "xy": 1.16}}, "r²SCAN+rVV10_polarisation": {"the_crystal's_bound_charge_by_formal_charges": "0.64 e on each face of the cell (21 μC/cm²), positive on the bottom", "opposite_charge_of_the_moved_ions_e": 1, "cations'_mean_shift_against_the_anions_along_x_y_and_the_normal_A": {"in_the_crystal": [0.189, -0.101, -0.115], "in_the_film's_middle": [0.19, -0.117, -0.161]}, "about_that_shift": "The film's is the crystal's, plus the mean change in each middle cation's offset from the centre of the 8 anions that are its nearest in the unstrained crystal. ", "that_shift_in_the_middle_along_the_crystal's_as_percent_of_it": 112}, "levels_eV": {"the_top's_vacuum_over_the_bottom's": {"r²SCAN+rVV10": -0.93, "r²SCAN": -0.94, "PBEsol": -0.86, "LDA": -0.85}, "about_the_edges": "Against the vacuum beside each face. The film's own edges are its last filled and first empty levels, wherever in the film they lie. The crystal's edges are those of the bulk, placed by the mean potential at the middle layers' cations, so they leave out surface states and confinement.", "the_film's_own_edges": {"r²SCAN+rVV10": {"top": {"ionisation_energy": 6.01, "electron_affinity": 1.76}, "bottom": {"ionisation_energy": 6.95, "electron_affinity": 2.7}, "gap": 4.25}, "one-shot HSE06": {"top": {"ionisation_energy": 6.76, "electron_affinity": 1.28}, "bottom": {"ionisation_energy": 7.69, "electron_affinity": 2.22}, "gap": 5.48}}, "the_crystal's_edges": {"r²SCAN+rVV10": {"top": {"ionisation_energy": 6.16, "electron_affinity": 1.73}, "bottom": {"ionisation_energy": 7.09, "electron_affinity": 2.66}, "gap": 4.43}, "one-shot HSE06": {"top": {"ionisation_energy": 6.9, "electron_affinity": 1.24}, "bottom": {"ionisation_energy": 7.83, "electron_affinity": 2.17}, "gap": 5.66}}, "change_in_the_crystal's_ionisation_energy_from_the_bare_film_as_the_faces'_mean": {"r²SCAN+rVV10": -0.44, "one-shot HSE06": -0.44, "methods_agree_on_the_sign": "yes"}}, "r²SCAN+rVV10_structure": {"about": "Coordinations are Hoppe's effective ones, with their weighted bond lengths. An anion's charge is Bader's, with its hydrogens'. A face's anions are those down to 1.2 Å under its outer layer of cations.", "space_group_within_0.05_A": "P1", "its_cut_leaves_two_like_faces": false, "the_crystal": {"coordination": 6.5, "bond_A": 2.146, "bader_charge_e": 2.68, "anions": ["4 O on 3 cations at 2.12 Å, -1.33 e", "4 O on 4 cations at 2.22 Å, -1.35 e"]}, "layers_of_cations_from_the_top": {"coordination": [5.6, 6.6, 6.6, 6.5, 5.7], "bond_A": [2.129, 2.151, 2.15, 2.146, 2.126], "bader_charge_e": [2.65, 2.68, 2.68, 2.67, 2.64]}, "spacings_between_them_A": [2.861, 2.875, 2.873, 2.866], "their_changes_from_the_crystal's_percent": [-0.4, 0.0, 0.0, -0.3], "each_face's_anions_and_any_foreign_ones_inside": {"top": ["1 O on 2 cations at 2.02 Å, -1.28 e", "4 O on 3 cations at 2.19 Å, -1.34 e", "2 O on 4 cations at 2.21 Å, -1.33 e", "1 OH on 2 cations at 2.23 Å, -0.72 e"], "bottom": ["2 O on 2 cations at 2.02 Å, -1.29 e", "4 O on 3 cations at 2.16 Å, -1.33 e", "1 O on 4 cations at 2.19 Å, -1.34 e", "1 OH on 2 cations at 2.22 Å, -0.69 e"]}, "cell_A": [[7.356, 0.0, 0.0], [3.648, 6.546, 0.0], [0.0, 0.0, 29.6]], "fractional_positions": {"H": "0.3021 0.3107 0.7642; 0.9191 0.6104 0.2358", "O": "0.2594 0.2611 0.7386; 0.7565 0.9647 0.7243; 0.3163 0.8643 0.7162; 0.8205 0.3250 0.7159; 0.1635 0.6293 0.7007; 0.6871 0.6781 0.6789; 0.1514 0.1901 0.6650; 0.5292 0.2698 0.6649; 0.9489 0.9613 0.6380; 0.4215 0.6434 0.6265; 0.9954 0.5469 0.6236; 0.4987 0.9863 0.6218; 0.8159 0.3386 0.6010; 0.3457 0.3529 0.5807; 0.8091 0.8669 0.5700; 0.1985 0.9467 0.5671; 0.6005 0.6457 0.5401; 0.0699 0.3395 0.5300; 0.6550 0.2308 0.5274; 0.1569 0.6714 0.5247; 0.4711 0.0239 0.5050; 0.0061 0.0353 0.4844; 0.4646 0.5473 0.4711; 0.8485 0.6402 0.4698; 0.2523 0.3245 0.4436; 0.7240 0.0286 0.4339; 0.3176 0.9125 0.4302; 0.8160 0.3570 0.4280; 0.1310 0.7120 0.4084; 0.6667 0.7152 0.3854; 0.4867 0.3265 0.3730; 0.1198 0.2324 0.3722; 0.8954 0.0236 0.3504; 0.9811 0.6008 0.3361; 0.3767 0.7186 0.3337; 0.4827 0.0271 0.3319; 0.7480 0.4044 0.3138; 0.3231 0.3720 0.2817; 0.7815 0.9235 0.2781; 0.1235 0.0347 0.2760; 0.8749 0.5369 0.2557", "Hf": "0.9921 0.0070 0.7016; 0.0029 0.4686 0.6931; 0.6813 0.6783 0.6032; 0.6631 0.1679 0.6007; 0.3397 0.3576 0.5062; 0.3275 0.8434 0.5020; 0.9982 0.0474 0.4116; 0.9887 0.5283 0.4055; 0.6763 0.7177 0.3127; 0.6112 0.2176 0.3093", "Zr": "0.4899 0.0149 0.6939; 0.4832 0.5465 0.6913; 0.1571 0.2109 0.5951; 0.1431 0.7066 0.5942; 0.8087 0.9010 0.4987; 0.7998 0.3928 0.4979; 0.4591 0.0723 0.4004; 0.4656 0.5868 0.3990; 0.0837 0.8164 0.3062; 0.1024 0.2913 0.3009"}}, "notes_on_the_results": {"doubts": ["By formal charges, the crystal's polarisation and any moved ions leave over 11 μC/cm² on each face. So its energy and stress include those of the field and the changed polarisation throughout it, and aren't its faces' own."]}, "run_times": ["a crystal's r²SCAN+rVV10 relaxation in VASP, with steps from PET-MAD, 2 runs (12 atoms): 255 to 281 s each on 16 vCPUs (AMD EPYC, Intel Xeon).", "a crystal's r²SCAN+rVV10 relaxation in VASP, with steps from PET-MAD (12 atoms): 1,074 s on 8 vCPUs (AMD EPYC).", "a search of the faces with the learned potential PET-MAD, 5 runs (60 to 63 atoms): 359 to 672 s each on 16 vCPUs (AMD EPYC, Intel Xeon).", "a film's r²SCAN+rVV10 relaxation in VASP, with steps from PET-MAD, 5 runs (60 to 63 atoms): 783 to 1,532 s each on 16 vCPUs (AMD EPYC, Intel Xeon).", "relaxations with the learned potential PET-MAD, 3 runs (60 to 63 atoms): 66 to 111 s each on 8 vCPUs (AMD EPYC).", "a film's single points in VASP, in r²SCAN+rVV10, r²SCAN, PBEsol and the LDA, with Bader's charges by critic2, 2 runs (60 to 63 atoms): 1,022 to 1,730 s each on 16 vCPUs (AMD EPYC, Intel Xeon).", "a film's one-shot HSE06 single point in VASP, after one in r²SCAN+rVV10 (63 atoms): 1,098 s on 32 vCPUs (AMD EPYC).", "a crystal's single points in VASP, in r²SCAN+rVV10, r²SCAN, PBEsol and the LDA, with Bader's charges by critic2, 2 runs (12 atoms): 187 to 248 s each on 8 vCPUs (AMD EPYC).", "a crystal's one-shot HSE06 single point in VASP, after one in r²SCAN+rVV10, 4 runs (12 atoms): 174 to 248 s each on 8 vCPUs (AMD EPYC).", "a crystal's single points in VASP, in r²SCAN+rVV10, r²SCAN, PBEsol and the LDA, with Bader's charges by critic2, 2 runs (12 atoms): 169 to 322 s each on 16 vCPUs (AMD EPYC).", "a film's one-shot HSE06 single point in VASP, after one in r²SCAN+rVV10 (60 atoms): 1,630 s on 16 vCPUs (AMD EPYC).", "a molecule's r²SCAN+rVV10 relaxation in VASP, and its single points in the other functionals (3 atoms): 457 s on 16 vCPUs (AMD EPYC)."]}